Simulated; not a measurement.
{"conductor": "RhAl (CsCl type)", "boundary": "Σ17 (410)[001] symmetric tilt boundary", "disorientation_deg": 28.1, "series": ["The resistance of grain boundaries in RhAl (CsCl type): symmetric tilt about [001]", "The resistance of the Σ17 (410)[001] symmetric tilt boundary in cubic conductors"], "method": "Landauer transmission at zero bias between two semi-infinite perfect crystals, from plane-wave PAW DFT in our DFT code, in r²SCAN, PBEsol and LAK (the meta-GGA of Lebeda, Aschebrock and Kümmel), all on one structure. The junction's potential comes from a slab of 135 atoms, with about 15 Å or more of each crystal, k-points that span 38 Å or more, a Gaussian smearing of 0.1 eV and no search for lower electronic states. The program then solved that slab again with Fermi–Dirac occupations at 300 K, on k-points that it chose for an error of 1% in the resistance (140 inequivalent ones in r²SCAN, where the table of runs counts the first run's). Each crystal's potential comes from a bulk run of its own. The plane waves fade out smoothly around 450 eV in r²SCAN, 360 eV in PBEsol and 570 eV in LAK. The conductance per area, G, is averaged over the electrons' energies at 300 K, with the atoms at rest, and is summed over 609 inequivalent k-points in r²SCAN, which the program refined. With G₁ and G₂ the perfect crystals' ballistic conductances, the specific resistance is 1/G − (1/G₁ + 1/G₂)/2, a formula that takes the arriving electrons' directions to be randomised. 1 fΩ m² is 10⁻¹⁵ Ω m².", "structure_found_by": "The clean boundary is flat, ordered and at 0 K. 995 trials on interatomic potentials, ranked by the learned potential PET-MAD, proposed its forms, at the crystal's own composition. r²SCAN relaxed the best in a periodic bicrystal, whose boundaries are about 13 Å apart, and this is the lowest that ended soundly, or the simplest that ties with it. It was then set between two perfect crystals at r²SCAN's lattice, which were held at the offset of that bicrystal's grains, and r²SCAN relaxed the 19 Å between them again, in a slab with about 7 Å or more of each.", "tests": "On 15 ordered grain boundaries in 11 conductors, 25 Å of each crystal in the slab changed the resistance by at most 0.5%. Relaxing a region about 10 Å thicker around each of those boundaries changed its resistance by at most 2%. As a second code, SIESTA with TBtrans repeated 200 of our smaller ordered boundaries in PBEsol, on the same structures and by the same formula. Of those, 95 had a guest, and 183 were drawn at random. It gave no result on 2 more. Our DFT code's whole resistance differed from SIESTA's by a median 1.3%, and by at most 20%.", "lab_check": "We found no usable measurement of the resistance of a boundary or fault in such a compound. On elemental metals' clean boundaries this method missed its lab check, as in earlier studies, since real polycrystals resisted up to several times as much.", "results": {"r²SCAN": {"specific_resistance_fOhm_m2": 1.85, "conductance_per_fOhm_m2": 0.2483, "perfect_crystal's_ballistic_conductance_per_fOhm_m2": 0.459, "percent_of_channels_reflected": 45.9, "program's_estimate_of_the_k_sum's_error_in_the_conductance_percent": 0.6}, "PBEsol": {"specific_resistance_fOhm_m2": 1.74, "conductance_per_fOhm_m2": 0.2583, "perfect_crystal's_ballistic_conductance_per_fOhm_m2": 0.47, "percent_of_channels_reflected": 45.0, "program's_estimate_of_the_k_sum's_error_in_the_conductance_percent": 0.6}, "LAK": {"specific_resistance_fOhm_m2": 2.14, "conductance_per_fOhm_m2": 0.2275, "perfect_crystal's_ballistic_conductance_per_fOhm_m2": 0.443, "percent_of_channels_reflected": 48.7, "program's_estimate_of_the_k_sum's_error_in_the_conductance_percent": 0.6}}, "range_across_methods_as_percent_of_their_mean": 20.9, "resistivity_that_one_such_boundary_across_a_line_every_10_nm_would_add_uOhm_cm": {"r²SCAN": 18.5, "PBEsol": 17.4, "LAK": 21.4}, "copper_calculated_likewise": {"boundary": "Σ5 (210)[001] symmetric tilt boundary", "specific_resistance_fOhm_m2": {"r²SCAN": 0.142, "PBEsol": 0.14, "LAK": 0.146}, "this_boundary's_over_that": {"r²SCAN": 13, "PBEsol": 12, "LAK": 15}}, "the_boundary": {"about": "In r²SCAN, for the clean boundary in the periodic bicrystal. A bond joins unlike atoms within 3.22 Å. An atom is disturbed if its neighbours lie, as a root mean square, over a tenth of the shortest bond from their places in either grain.", "lattice_constants_A": [2.979, 2.979, 2.979], "energy_J_m2": 1.532, "excess_volume_A3_per_A2": 0.43, "repeat's_area_A2": 36.6, "the_boundary's_plane_is": "a mirror", "disturbed_atoms_per_nm2": 35.5, "net_bonds_missing_per_nm2": 10.9, "shortest_distances_A": {"bicrystal": {"Al–Al": 2.66, "Al–Rh": 2.43, "Rh–Rh": 2.56}, "bulk": {"Al–Al": 2.98, "Al–Rh": 2.58, "Rh–Rh": 2.98}}}, "its_electrons": {"method": "r²SCAN", "percent_reflected_at_0.15_eV_below_the_Fermi_level_at_it_and_0.15_eV_above": [48, 45, 50], "least_and_most_Bader_charge_e": {"between_the_crystals": {"Al": [1.59, 2.15], "Rh": [-2.24, -1.89]}, "in_the_lower_crystal": {"Rh": -2.14, "Al": 2.15}}}, "structure": {"repeat_in_the_plane_A": [[2.9785, 0.0, 0.0], [0.0, 12.2808, 0.0]], "lower_crystal": {"fills_the_heights_below_A": 3.286, "vectors_A": [[2.9785, 0.0, 0.0], [0.0, 12.2808, 0.0], [0.0, -2.8896, 0.7224]], "atoms_A": [["Rh", -1.489, 1.084, 4.55], ["Al", 0.0, 0.0, 6.356]]}, "atoms_between_A": [["Al", 0.0, 11.568, 3.466], ["Rh", 1.489, 3.974, 3.84], ["Al", 0.0, 8.674, 4.183], ["Rh", 1.489, 1.098, 4.556], ["Al", 0.0, 5.774, 4.924], ["Rh", 1.489, 10.492, 5.265], ["Al", 0.0, 2.902, 5.664], ["Rh", 1.489, 7.585, 5.953], ["Al", 0.0, 0.033, 6.365], ["Rh", 1.489, 4.695, 6.747], ["Al", 0.0, 9.406, 7.07], ["Rh", 1.489, 1.829, 7.471], ["Al", 0.0, 6.523, 7.794], ["Rh", 1.489, 11.256, 8.152], ["Al", 0.0, 3.592, 8.624], ["Rh", 1.489, 8.305, 8.777], ["Al", 0.0, 0.787, 9.34], ["Rh", 1.489, 5.455, 9.623], ["Al", 0.0, 10.22, 9.9], ["Rh", 1.489, 2.563, 10.5], ["Al", 0.0, 7.208, 10.787], ["Rh", 1.489, 12.073, 11.166], ["Al", 0.0, 4.396, 11.383], ["Rh", 1.489, 9.074, 11.435], ["Al", 0.0, 10.704, 12.713], ["Al", 0.0, 1.503, 12.713], ["Rh", 1.489, 6.067, 12.713], ["Rh", 1.489, 9.074, 13.991], ["Al", 0.0, 4.396, 14.043], ["Rh", 1.489, 12.073, 14.259], ["Al", 0.0, 7.208, 14.638], ["Rh", 1.489, 2.563, 14.926], ["Al", 0.0, 10.22, 15.525], ["Rh", 1.489, 5.455, 15.803], ["Al", 0.0, 0.787, 16.085], ["Rh", 1.489, 8.305, 16.648], ["Al", 0.0, 3.592, 16.801], ["Rh", 1.489, 11.256, 17.273], ["Al", 0.0, 6.523, 17.631], ["Rh", 1.489, 1.829, 17.955], ["Al", 0.0, 9.406, 18.355], ["Rh", 1.489, 4.695, 18.678], ["Al", 0.0, 0.033, 19.061], ["Rh", 1.489, 7.585, 19.473], ["Al", 0.0, 2.902, 19.761], ["Rh", 1.489, 10.492, 20.16], ["Al", 0.0, 5.774, 20.501], ["Rh", 1.489, 1.098, 20.869], ["Al", 0.0, 8.674, 21.242], ["Rh", 1.489, 3.974, 21.586], ["Al", 0.0, 11.568, 21.959]], "upper_crystal": {"fills_the_heights_above_A": 22.139, "vectors_A": [[-2.9785, 0.0, 0.0], [0.0, -12.2808, 0.0], [0.0, 2.8896, 0.7224]], "atoms_A": [["Rh", 1.489, -1.084, 17.263], ["Al", 0.0, 0.0, 19.069]]}}, "run_times": ["r²SCAN relaxation between two leads, in our DFT code (89 atoms): 12 s on one H200.", "r²SCAN transmission in our DFT code (135 atoms): 220 s on one H200.", "PBEsol transmission in our DFT code (135 atoms): 156 s on one H200.", "LAK transmission in our DFT code (135 atoms): 298 s on one H100."]}